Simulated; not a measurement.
{"formula": "Th3Ga2", "space_group": "P4/mbm", "property": "a calculation that gave no result", "of": {"calculation": "the spins' linear response", "settings": {"transition": "Curie", "functional": "r2SCAN"}}, "method": {"name": "the spins' linear response, for the crystal as relaxed in r²SCAN", "program": "dft"}, "caution": "The crystal's structure or ground state is in some doubt; see the notes after the results.", "structure": {"cell": {"a": 7.97, "c": 4.284}, "sites": [["Th", "2a", 0, 0, 0], ["Th", "4h", 0.1773, 0.6773, 0.5], ["Ga", "4g", 0.3836, 0.8836, 0]], "relaxed_in": "r²SCAN", "starting_structure": "a measured one from the Crystallography Open Database"}, "ground_state": {"method": "r²SCAN", "program": "dft", "energy_above_hull_meV_per_atom": 29, "magnetic_order": "ferromagnetic", "kind_of_order_is_decided_in_this_method": false}, "notes_on_the_results": {"notes": ["The calculation in r²SCAN gave no ordering temperature. The response couldn't be completed, as happens where a moment dies on the finer mesh or the state is unstable, so there are no values.", "The remaining notes are on the crystal's structure and ground state.", "Learned potentials relaxed some other structures of this formula and put them higher, and DFT didn't calculate them, so one may still be lower.", "The magnetic order is undecided, since the lowest states are too close to rank with confidence. DFT often gives a metal weak moments that the real one lacks, so this one's may not be real."]}, "run_times": {"this_calculation": ["r²SCAN single point (10 atoms, 72 k-points, spin-polarised, light settings): 17 s on 4 vCPUs (AMD EPYC).", "r²SCAN single point with exchange couplings, stopped by an error (10 atoms, 432 k-points, spin-polarised): 59 s on 16 vCPUs (AMD EPYC).", "Together these used 17 vCPU-minutes."]}}